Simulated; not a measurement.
{"formula": "FeCoIr2", "space_group": "I-4m2", "property": "magnetic ground state among collinear orders", "method": {"name": "r²SCAN", "program": "dft", "known_error": "On metals of V to Ni other than oxides and halides in our tests, it told rightly whether a magnet has a net moment or is an antiferromagnet in 82 of 96, made strong magnets' net moments 14% too large on average, and gave moments to 13 of 22 that have no magnetic order. Its competing phases and elements may have used any of our builds. Put on one zero, their energies agreed within 0.13 meV per atom in nine of ten, but about one magnetic run in fifty ended in another state."}, "notes": ["The moments are spins alone, and a site's is that within a sphere whose radius is about 0.4 of its atom's shortest bond.", "A label such as Ir1 counts that element's sites, in the structure's order.", "The values with spin–orbit coupling rest on a further run, with no atom moved and the spins started along c. All the others leave it out.", "Moments that are too large can reverse the polarisation's sign, as they do in iron.", "r²SCAN puts the magnetic metals Cr, Fe and Co too low in energy beside many of their compounds, so one that has been made can seem unstable, most of all where that element is among its competing phases.", "In our tests r²SCAN made most magnetic metals' net moments too large, a few by over half. A weak moment can be several times too large, and even a large one may not be real."], "caution": "Some of these results are doubtful; see the notes after them.", "values": {"magnetic_order": "ferromagnetic", "kind_of_order_is_decided_in_this_method": false, "net_moment_μB_per_formula_unit": 4.75, "magnetisation_T": 1.07, "site_moments_μB": {"Fe": 3.02, "Co": 1.78, "Ir1": 0.15, "Ir2": 0.05}, "spin_polarisation_at_fermi_level_percent": -24, "with_spin_orbit": {"sizes_of_spin_moments_μB": {"Fe": 3.01, "Co": 1.76}, "net_spin_moment_μB_per_formula_unit": 4.7}, "without_it_on_the_same_k_points": {"sizes_of_spin_moments_μB": {"Fe": 3.01, "Co": 1.78}, "net_spin_moment_μB_per_formula_unit": 4.74}, "list_of_orders": [{"order": "parallel spins", "energy_meV_per_magnetic_atom": 0}, {"order": "spins opposed in 1/4 of the Co–Fe pairs at 2.64 Å, half of the Co–Co pairs at 3.71 Å and 1/4 of the Co–Fe pairs at 5.92 Å", "energy_meV_per_magnetic_atom": 12.6}, {"order": "spins opposed in 3/4 of the Co–Fe pairs at 2.64 Å, half of the Co–Co pairs at 3.71 Å and 1/4 of the Co–Fe pairs at 5.92 Å", "energy_meV_per_magnetic_atom": 19.4}]}, "structure": {"cell": {"a": 3.71, "c": 7.499}, "sites": [["Fe", "2a", 0, 0, 0], ["Co", "2c", 0, 0.5, 0.25], ["Ir", "2b", 0, 0, 0.5], ["Ir", "2d", 0, 0.5, 0.75]], "relaxed_in": "r²SCAN", "starting_structure": "a calculated one from the Alexandria database"}, "ground_state": {"method": "r²SCAN", "program": "dft", "energy_above_hull_meV_per_atom": 101}, "notes_on_the_results": {"notes": ["By their coarse meshes of k-points, the list's energies can be several meV off.", "The polarisation is averaged over about 0.1 eV, and is negative since it favours the minority spin.", "The magnetic order is undecided, since the lowest states are too close to rank with confidence. One of them has opposed spins and no net moment, and the values are for another.", "This is the lowest state found from 11 collinear starts. The list's distances and energies, per Fe or Co atom, are from rougher runs with fewer k-points, on the structure relaxed from parallel spins. With the two compared states relaxed and with the full k-points, the best other state of short period (spins opposed in 3/4 of the Co–Fe pairs at 2.64 Å, half of Co–Co at 3.71 Å and 1/4 of Co–Fe at 5.92 Å) lies 6.2 meV per Fe or Co atom higher. An order that turns over less often, as with two layers up and two down, or unevenly, as with one spin in four, lies closer to parallel spins, at +3.8 meV per Fe or Co atom with the full k-points, but isn't counted as the best other state. The list leaves out further states, from +26 up.", "The best other state, which lay at +19.4 meV per Fe or Co atom in the rougher runs, has relaxed into a structure that differs from the ground state's by a strain of up to 2.0% and shifts of up to 0.02 Å. A start with parallel spins that is relaxed from there reaches no clearly lower form."]}}